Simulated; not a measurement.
{"formula": "InSbO4", "space_group": "P2_1/c", "property": "effective masses", "method": {"name": "r²SCAN without spin–orbit coupling or phonons, as the bare bands' conductivity masses, averaged over each edge's carriers at 300 K", "program": "The DFT code and BoltzTraP2 26.3.1", "known_error": "We have no test on bands as narrow as its holes', whose masses depend strongly on the functional, and whose real carriers often hop as small polarons, while in our tests the electrons' masses of 12 semiconductors were 8% off HSE06's."}, "notes": ["A carrier's mass is the harmonic mean over directions.", "The distance to the next band is the least at one k-point, among the states within 0.1 eV of the edge.", "The remaining notes are on the crystal's structure and ground state.", "The crystal lies 12 meV per atom above another structure of this formula, one from Alexandria in space group P2_1/c too but with its atoms arranged differently.", "The gap of an oxide of Zn, Cd, In or tetravalent Sn in r²SCAN is often half the real one."], "values": {"electron_mass_mₑ": 0.23, "electron_masses_by_direction_mₑ": {"along b": 0.22, "across that direction": 0.23}, "electron_density_of_states_mass_mₑ": 0.22, "effective_density_of_conduction_states_at_300_K_per_cm3": 2.6e+18, "conduction_bottom_at": "Γ", "distance_to_the_next_conduction_band_eV": 3.11, "hole_mass_mₑ": 6.7, "hole_masses_by_direction_mₑ": {"at 15° from a": 3.9, "along b": 8.8, "at 15° from the normal to the ab plane": 14}, "hole_density_of_states_mass_mₑ": 6.1, "effective_density_of_valence_states_at_300_K_per_cm3": 3.8e+20, "valence_top_at": "Γ", "distance_to_the_next_valence_band_eV": 0.0}, "structure": {"cell": {"a": 7.516, "b": 5.245, "c": 7.434, "beta": 100.9}, "sites": [["In", "4e", 0.1587, 0.2427, 0.3575], ["Sb", "4e", 0.3311, 0.7478, 0.1854], ["O", "4e", 0.1001, 0.5698, 0.1861], ["O", "4e", 0.193, 0.0547, 0.1032], ["O", "4e", 0.3221, 0.6039, 0.9364], ["O", "4e", 0.4335, 0.0776, 0.8061]], "relaxed_in": "r²SCAN", "starting_structure": "a calculated one from the Materials Project"}, "ground_state": {"method": "r²SCAN", "program": "dft", "energy_above_hull_meV_per_atom": 12, "magnetic_order": "none"}, "run_times": {"this_property": ["r²SCAN single point with band energies, 6 runs (24 atoms, 32 k-points): from 11 s (bands at 65 k-points) to 38 s (bands at 320 k-points) on 16 vCPUs (AMD EPYC), summing to 2.1 min.", "BoltzTraP2, band interpolation and Boltzmann transport (24 atoms, 9 bands, 591 irreducible k-points): 35 s on 4 vCPUs (Intel Xeon).", "Together these used 36 vCPU-minutes."]}}